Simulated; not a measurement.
{"formula": "C7H8FNO2S", "space_group": "P2_1/c", "property": "Bader charges", "method": {"name": "r²SCAN+rVV10, with Bader's analysis of the density", "program": "our DFT code", "known_error": "In our tests on over 100 crystals, our DFT code's and VASP's mean charges of an element differed by 0.01 e in the median, and by about 0.3 e at most, in perchlorates, where our DFT code's match a calculation with all the electrons."}, "notes": ["Sites are numbered by element in the order of the structure's list, and are given only where an element's atoms differ by 0.05 e or more.", "A Bader charge is not an oxidation state: in a salt it's usually smaller, and in an alloy it also counts how the atoms share the space.", "Our own script averages the atoms' charges, and gives any maximum of the density on a bond between two like atoms of a non-metal or metalloid to those atoms.", "The remaining notes are on the crystal's structure and ground state.", "In a crystal of molecules, the gap in r²SCAN+rVV10 was typically 35 to 45% narrower than by G₀W₀ in our tests."], "structure": {"cell": {"a": 16.285, "b": 4.982, "c": 9.811, "beta": 99.96}, "sites": [["C", "4e", 0.0797, -0.0001, 0.4065], ["C", "4e", 0.2791, 0.5435, 0.8719], ["C", "4e", 0.2999, 0.6901, -0.006], ["C", "4e", 0.3283, 0.1727, 0.3456], ["C", "4e", 0.3699, 0.6203, 0.09], ["C", "4e", 0.3973, 0.2474, 0.4415], ["C", "4e", 0.4161, 0.0999, 0.5623], ["H", "4e", 0.0254, 0.1305, 0.4011], ["H", "4e", 0.0621, 0.7113, 0.9058], ["H", "4e", 0.1254, 0.0482, 0.4981], ["H", "4e", 0.1936, 0.686, 0.2683], ["H", "4e", 0.2614, 0.6419, 0.5145], ["H", "4e", 0.3118, 0.2815, 0.2492], ["H", "4e", 0.3877, 0.7325, 0.1851], ["H", "4e", 0.4361, 0.0851, 0.9226], ["O", "4e", 0.0676, 0.5314, 0.6381], ["O", "4e", 0.1479, 0.1547, 0.7613], ["N", "4e", 0.2088, 0.6147, 0.7705], ["S", "4e", 0.1229, 0.0668, 0.258], ["F", "4e", 0.4822, 0.176, 0.6576]], "relaxed_in": "r²SCAN+rVV10", "starting_structure": "a measured one from the Crystallography Open Database"}, "values": {"mean_charges_e": {"C": 0.08, "H": 0.15, "O": -1.4, "N": -1.41, "S": 3.11, "F": -0.69}, "charges_of_unlike_sites_e": {"C1": -0.22, "C2": 0.36, "C3": -0.02, "C4": -0.01, "C5": 0.0, "C6": 0.02, "C7": 0.46, "H1": 0.14, "H2": 0.12, "H3": 0.1, "H4": 0.49, "H5": 0.08, "H6": 0.08, "H7": 0.1, "H8": 0.09}, "mean_basin_volumes_Å3": {"C": 10.5, "H": 5.9, "O": 18.8, "N": 14.2, "S": 5.7, "F": 15.6}}, "ground_state": {"method": "r²SCAN+rVV10", "program": "our DFT code", "energy_above_hull_meV_per_atom": 271, "magnetic_order": "none"}, "notes_on_the_results": {"notes": ["The remaining notes are on the crystal's structure and ground state.", "Its volume ends 10% smaller than in the measured structure from which it began. The calculation leaves out thermal and zero-point expansion."]}, "run_times": {"this_property": ["Our DFT code, r²SCAN+rVV10 single point with Bader charges (80 atoms, 48 k-points): 68 s on 16 vCPUs (Intel Xeon)."]}}